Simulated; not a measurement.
{"formula": "WPO5", "space_group": "P2_12_12_1", "property": "vacancy", "of": {"defect": "O vacancy", "charge": 0}, "method": {"name": "r²SCAN+U (U = 3 eV on W) supercell, relaxed in a fixed cell", "program": "dft", "known_error": ""}, "notes": ["Only the neutral defect was calculated, though in a crystal with a gap a charged one may cost less.", "An element's sites are numbered in the order in which the structure lists them.", "The values leave out spin–orbit coupling.", "The remaining notes are on the crystal's structure and ground state.", "A real form can lie above another if it is made at high pressure or temperature. DFT can also misrank two forms, as r²SCAN puts rutile above anatase, and hcp Co above bcc.", "The gap in r²SCAN+U may be too narrow, but a U on Mo or W can also open a gap in a crystal that is really a metal.", "The magnetic orders were compared without spin–orbit coupling, which is strong on W, and can change which is lowest.", "r²SCAN+U can choose the wrong magnetic order, or give one to a crystal that really has none.", "A U can give moments to a compound with one d electron that really has none, as it does the metal SrVO₃, and VO₂, whose ions really pair.", "With a U, an order of the d orbitals can distort a crystal far more than it really does."], "caution": "The crystal's structure or ground state is in some doubt; see the notes after the results.", "structure": {"cell": {"a": 5.285, "b": 12.313, "c": 13.058}, "sites": [["W", "4a", 0.2437, 0.1003, 0.3998], ["W", "4a", 0.2467, 0.4016, 0.4044], ["P", "4a", 0.2261, 0.3684, 0.7699], ["P", "4a", 0.2326, 0.1313, 0.7698], ["O", "4a", 0.0263, 0.0784, 0.5182], ["O", "4a", 0.027, 0.4207, 0.5109], ["O", "4a", 0.0289, 0.6194, 0.7763], ["O", "4a", 0.042, 0.8795, 0.7697], ["O", "4a", 0.0561, 0.881, 0.1931], ["O", "4a", 0.0774, 0.6192, 0.1875], ["O", "4a", 0.2281, 0.5583, 0.3618], ["O", "4a", 0.2325, 0.942, 0.3624], ["O", "4a", 0.248, 0.7501, 0.3184], ["O", "4a", 0.2493, 0.2505, 0.4188]], "relaxed_in": "r²SCAN+U (U = 3 eV on W)", "starting_structure": "a measured one from the Crystallography Open Database"}, "values": {"formation_energy_with_its_atom_put_in_its_element_eV": null, "element_as": null, "change_of_net_moment_muB": null}, "ground_state": {"method": "r²SCAN+U", "program": "dft", "energy_above_hull_meV_per_atom": 18, "magnetic_order": "ferromagnetic", "kind_of_order_is_decided_in_this_method": false}, "notes_on_the_results": {"notes": ["Its energy isn't settled. It changes the moments of atoms over 5.2 Å away by up to 0.4 μB, so the supercell has left the crystal's magnetic state. It changes how the orbitals are filled over 5.2 Å away, so the supercell has left the crystal's state. In a supercell of 112 atoms that repeats every 10.6 Å, the calculation gave 4.53 eV for the vacancy on O5, against O₂'s fitted energy. A lone vacancy's energy in this crystal may be very different, so nothing here counts as a value. A learned potential (PET-OMat) gave DFT its first guess.", "The remaining notes are on the crystal's structure and ground state.", "The crystal's relaxation began in space group Pnma with 56 atoms in the primitive cell, and didn't keep that symmetry.", "The crystal lies 18 meV per atom above another structure of this formula, one from the Materials Project in space group P2_12_12_1 too but with its atoms arranged differently.", "The magnetic order is undecided, since the lowest states are too close to rank with confidence."]}, "run_times": {"this_property": ["The learned potential PET-OMat, relaxations of a supercell with a vacancy (111 atoms, 10 defect positions): 8.8 min on 16 vCPUs (AMD EPYC).", "r²SCAN+U relaxation in a fixed cell, 35 runs (4 k-points, spin-polarised): from 95 s (111 atoms, 8 steps) to 5.1 min (111 atoms, 15 steps) on 16 vCPUs, summing to 99 min.", "r²SCAN+U single point, 6 runs (spin-polarised): from 20 s (56 atoms, 8 k-points) to 1.9 min (111 atoms, 12 k-points) on 16 vCPUs, summing to 7.8 min.", "Together these used 31 vCPU-hours.", "Its runs, timed or not, include those on the perfect crystal, but not any shared ones behind its element's energy."]}}